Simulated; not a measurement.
{"formula": "Ti2Cr", "space_group": "Cmcm", "property": "plasma frequency and Fermi velocity", "method": {"name": "r²SCAN", "program": "The DFT code and BoltzTraP2 26.3.1", "known_error": "In our tests on 28 metals, its plasma frequencies missed the measured ones by 13% in the median and were mostly too high, most of all in the magnets Fe and FeSn, at 1.7 and 2.6 times the measured."}, "notes": ["BoltzTraP2 interpolated the bands from 308 irreducible k-points. The sums over the Fermi surface are at 300 K, without spin–orbit coupling. The plasma frequency is Drude's, unscreened. All electrons are taken to have one mean free path λ, which isn't calculated. Correlations that make electrons heavier are left out.", "These are the figures of the magnetic order that is given, and can change much with that order.", "The remaining notes are on the crystal's structure and ground state.", "r²SCAN puts the magnetic metals Cr, Fe and Co too low in energy beside many of their compounds, so one that has been made can seem unstable, most of all where that element is among its competing phases.", "r²SCAN can give a metal moments that are too large, or that the real one lacks, and can choose the wrong order.", "r²SCAN's large moments on Cr made several metals' volumes over 5% too large in our tests."], "caution": "The crystal's structure or ground state is in some doubt; see the notes after the results.", "structure": {"cell": {"a": 3.19, "b": 13.687, "c": 4.512}, "sites": [["Ti", "4c", 0, 0.086, 0.25], ["Ti", "4c", 0, 0.7509, 0.25], ["Cr", "4c", 0, 0.4206, 0.25]], "relaxed_in": "r²SCAN", "starting_structure": "a calculated one from the Open Quantum Materials Database"}, "values": {"plasma_frequency_eV": 1.65, "rms_fermi_velocity_1e5_m_per_s": 1.55, "resistivity_times_mean_free_path_1e-16_ohm_m2": 32.7, "lowest_plasma_frequency_eV": 1.29, "highest_plasma_frequency_eV": 1.94, "resistivity_times_mean_free_path_along_best_axis_1e-16_ohm_m2": 24.2, "resistivity_times_mean_free_path_along_worst_axis_1e-16_ohm_m2": 53.2}, "ground_state": {"method": "r²SCAN", "program": "dft", "energy_above_hull_meV_per_atom": 78, "magnetic_order": "antiferromagnetic"}, "notes_on_the_results": {"notes": ["The plasma frequency is 1.94 eV along a, 1.67 along c and 1.29 along b, with a root mean square of 1.65. On their own k-mesh, these sums have 0.72 states per eV and atom at the Fermi level.", "The resistivity times λ is 24.2 × 10⁻¹⁶ Ω m² along a, 31.6 along c and 53.2 along b, with a harmonic mean of 32.7.", "The remaining notes are on the crystal's structure and ground state.", "In its magnetic order, a distortion strains the crystal by up to 0.5% and shifts atoms by up to 0.04 Å, which is averaged out in the structure that is given."]}, "run_times": {"this_property": ["r²SCAN single point with band energies, 3 runs (12 atoms, 448 k-points, spin-polarised): from 35 s (bands at 308 k-points) to 51 s (bands at 320 k-points) on 16 vCPUs, summing to 2.2 min.", "BoltzTraP2, band interpolation and Boltzmann transport, 2 runs (12 atoms): 5 s (20 bands, 116 irreducible k-points) and 5 s (22 bands, 308 irreducible k-points) on 4 vCPUs (Intel Xeon).", "Together these used 36 vCPU-minutes."]}}